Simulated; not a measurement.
{"formula": "MgAg2Au", "space_group": "F-43m", "property": "relaxed structure and formation energy", "method": {"name": "r²SCAN", "program": "dft", "known_error": "On alloys and other crystals with few anions or none in our tests, it missed measured formation enthalpies by 0.05 eV per atom and volumes by 1.5% on average. Its competing phases and elements may have used any of our builds. Put on one zero, their energies agreed within 0.13 meV per atom in nine of ten, but about one magnetic run in fifty ended in another state."}, "notes": ["A learned potential took the relaxation's first steps, and DFT finished it. No distortion of lower symmetry was looked for, except any that an order of spins or orbitals brings, so the crystal may be unstable against one.", "The values with spin–orbit coupling rest on a further run, with no atom moved. All the others leave it out.", "The hull is built from a list of measured and predicted phases of these elements, in the same method. Most of those were relaxed by a learned potential and then loosely by DFT, which in a few left the potential's cell as it was.", "In our tests the cohesive energies of 22 transition metals missed by 0.4 eV per atom on average, and a compound carries its elements' errors in proportion.", "The states at the Fermi level are averaged over about 0.1 eV.", "A label such as Ag1 counts that element's sites, in the structure's order.", "The formation energy is relative to hcp Mg, fcc Ag and fcc Au."], "values": {"formation_energy_eV_per_atom": -0.244, "energy_above_hull_meV_per_atom": 61, "cohesive_energy_eV_per_atom": 2.96, "band_gap_eV": 0.0, "states_at_fermi_level_per_eV_per_atom": 0.27, "unenhanced_sommerfeld_coefficient_mJ_per_K2_per_mol_of_atoms": 0.65, "density_g_per_cm3": 10.39, "volume_Å3_per_atom": 17.45, "magnetic_order": "none", "formation_energy_with_spin_orbit_eV_per_atom": -0.246, "band_gap_with_spin_orbit_eV": 0.0, "states_at_fermi_level_with_spin_orbit_per_eV_per_atom": 0.28, "dimensions_of_bonding": 3, "is_polar": false, "nearest_neighbours_Å": {"Ag–Ag": 2.83, "Mg–Au": 2.83}, "neighbours": {"Mg": "4 Au at 2.83 Å and 10 Ag (4 at 2.83 and 6 at 3.27 Å)", "Ag1": "4 Ag at 2.83 Å, 4 Au at 2.83 Å and 6 Mg at 3.27 Å", "Ag2": "4 Ag at 2.83 Å, 4 Mg at 2.83 Å and 6 Au at 3.27 Å", "Au": "4 Mg at 2.83 Å and 10 Ag (4 at 2.83 and 6 at 3.27 Å)"}, "lowest_mixture_of_other_formulas": [{"formula": "MgAu", "space_group": "Pm-3m", "share_of_atoms": 0.5, "formation_energy_eV_per_atom": -0.61, "structure_is_from": "the Materials Project"}, {"formula": "Ag", "share_of_atoms": 0.5}], "energy_above_that_mixture_meV_per_atom": 61}, "structure": {"cell": {"a": 6.536}, "sites": [["Mg", "4a", 0, 0, 0], ["Ag", "4b", 0.5, 0.5, 0.5], ["Ag", "4c", 0.25, 0.25, 0.25], ["Au", "4d", 0.75, 0.75, 0.75]], "relaxed_in": "r²SCAN", "before_relaxation": {"source": "a calculated one from the Open Quantum Materials Database", "space_group": "F-43m", "cell": {"a": 6.569}, "sites": [["Mg", "4a", 0, 0, 0], ["Ag", "4b", 0.5, 0.5, 0.5], ["Ag", "4c", 0.25, 0.25, 0.25], ["Au", "4d", 0.75, 0.75, 0.75]]}}, "notes_on_the_results": {"notes": ["Another structure of this formula, one from OQMD in space group I4/mmm, lies 21 meV per atom below the crystal. That structure has a formation energy of −0.264 eV per atom and 17.4 Å³ per atom, and is listed with 4 atoms in its primitive cell. On its own mesh of k-points, that structure's gap is zero in r²SCAN.", "No lower state came from starting with parallel spins."]}, "run_times": {"relaxation_and_ground_state": ["The learned potential PET-MAD, first guess at the structure, which DFT may not use (4 atoms): 10 s on 4 vCPUs (AMD EPYC).", "r²SCAN single point, 4 runs (4 atoms): from 7 s to 17 s (both of those: 8×8×8 k-mesh, spin-polarised, light settings) on 4 vCPUs (Intel Xeon), summing to 47 s.", "r²SCAN relaxation, 2 runs (4 atoms): 11 s (8×8×8 k-mesh, 5 steps) and 23 s (15×15×15 k-mesh, 4 steps) on 4 vCPUs (Intel Xeon).", "r²SCAN single point with band energies (4 atoms, 9×9×9 k-mesh, bands at 108 k-points): 16 s on 4 vCPUs (Intel Xeon).", "r²SCAN single point with density of states (4 atoms, 2,000 k-points): 15 s on 4 vCPUs (Intel Xeon).", "r²SCAN+SOC single point with density of states (4 atoms, 2,000 k-points): 14 s on 16 vCPUs (Intel Xeon).", "Together these used 12 vCPU-minutes."]}}